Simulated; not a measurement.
{"property": "capture of carriers at a defect's level", "host": "α-quartz SiO₂", "formula": "SiO2", "space_group": "P3_221", "defect": "a vacancy of Si", "symbol": "v_Si", "level": "(-3/-4)", "method": "Every value is calculated by DFT, and not measured, in our plane-wave PAW DFT code. Each is under its method's name: the screened hybrid HSE06; DD-r²SCAN, which is r²SCAN with a share of 1/ε∞ = 0.417 of unscreened exact exchange; the middle-range hybrid HISS; or plain r²SCAN, whose gap is too narrow. The cell has 144 sites, on r²SCAN's lattice, with one mean-value k-point and smooth cutoffs centred on 510 eV (HSE06 and HISS) and 540 eV (DD-r²SCAN and r²SCAN). Each charge's start came from a search of many sites, shapes and spins in r²SCAN and HSE06, on an earlier build. HSE06 relaxed those starts. To find two states that a downhill path joins, one charge's structure is then given the other charge and relaxed. Each method relaxed both states at those spins, and followed each along the line through the minima, with closed shells kept unpolarised. Lower electronic states were searched for at both minima's structures, and not at the other points. The points take a looser SCF tolerance than the default, which moved a test's energy by under 0.2 meV. Where the carrier leaves its orbital on the defect, the difference of the two curves is extended as a straight line. Levels have Kumagai and Oba's correction (Phys. Rev. B 89, 195205), and count from that method's own band edges. The ions beyond the cell are added, as a second vibration that a point charge displaces, to the relaxation energies, Huang–Rhys factors, light, barriers and cross-sections. Cross-sections follow Alkauskas, Yan and Van de Walle (Phys. Rev. B 90, 075202), on each method's anharmonic curves. All take HSE06's electron–phonon coupling with the bands within 26 meV of the edge, uncorrected for the cell's charge, and a point charge's Sommerfeld factor at HSE06's harmonic mean mass. That analysis is by our own code. There is no spin–orbit coupling, dispersion term, vibrational entropy or narrowing of the gap by vibrations.", "lab_check": {"result": "This kind missed most of the marks that were set before it was compared with measurements. Only its levels passed. The figures are HSE06's, mostly for Si, Ge and GaN, and no gate oxide or silicon nitride was checked.", "levels": "Passed in HSE06 and DD-r²SCAN, and missed in the other two. 55 of 57 were found, and missed by 0.13 eV on average (10% of the gap), and by up to 0.67. DD-r²SCAN's missed by 0.13, HISS's by 0.18 and r²SCAN's by 0.28. Differences within a host missed by 0.14 eV, which is 90% of their mean size, though those over 0.2 eV had the right sign in 93% of pairs. The only three in oxides (Ga₂O₃ and ZnO) were all about 0.4 eV too shallow (34 to 71% of their depth). HSE06's gaps of GaN and AlN are 8% too narrow, and the other hybrids' 5 to 16% too wide. Oxides' gaps may be further off.", "relaxation_energies": "Missed. 20 were too large by 0.17 eV on average (53% of the measured mean), as an offset and not a factor, and the other hybrids' were larger still. In GaN about 0.07 eV of that comes from how the measured ones are defined. Changes within a host were good to 28%, and those over 0.1 eV had the right sign in 96% of pairs. Ten phonon energies were 37% too low, largely as they leave out the ions beyond the cell.", "light": "Missed. All 16 energies were too low, by 0.45 eV on average (17%; DD-r²SCAN's missed by 12% and HISS's by 11%) and by up to 1.3 in ZnO, though changes over 0.2 eV within a host all had the right sign. Ten widths in GaN were within 11% on average, but their order was unreliable.", "cross_sections": "Missed badly. 30 of 44 got a value. The 16 that release under three times their relaxation energy were off by a median factor of 10, and by up to 10⁵. The other 14 were off by a median factor of about 6,000, and by up to 10¹⁰ or more, nearly all too low, as were all 7 at attractive centres.", "barriers": "Missed. The cross-sections' own had a value for only 11, which missed by 0.02 eV on average, or as much as their size. Of the 16 classical barriers on the curves, 8 were under 0.1 eV, and the rest were 0.12 to 2.3 eV. So a high barrier or a small cross-section here doesn't show that the real capture is slow."}, "known_error": "A random sample, of 69 levels of 25 defects, was repeated in HSE06 in a cell about twice as large, at one k-point. In gaps over 2 eV the levels moved by 0.3% of the gap on average, the relaxation energies by 1.5% of their mean and the barriers by 5% of theirs. In narrower gaps those were 1.3%, 7% and 27%, the last mostly in a few cases. Cross-sections typically moved under twofold, but at worst by over 10⁵ (in Ge). By the later, fuller set of those repeats, about one in nine distances between the minima, and one in seven Huang–Rhys factors, moved by 10% or more. Searching 26 crossings in all coordinates changed their barriers by about 20% of their mean, and lowered 5 by over 0.1 eV. In a small cell, VASP's HSE06 repeated 172 sums of the two relaxation energies to 0.3% of their mean in the wider gaps, and to 0.5% in the narrower. In one more it ended in another electronic state, and was 55% higher. A barrier that rests on an extended curve is rough. Searching 61 defects again, with three times the random moves, found a lower state at 7 of their 183 stable charges (4%).", "definitions": "Q is the mass-weighted distance along the straight line from the higher charge's minimum (x = 0) to the lower's (x = 1). A charge's relaxation energy is its energy at the other's structure above its own minimum. Its phonon energy is from the cell's curvature along Q about that minimum, and its Huang–Rhys factor counts the phonons in its relaxation. A barrier on the curves is the least classical energy at which the two states meet, with the carrier at its band's edge. Tunnelling or a crossing off the line can make a real activation energy far lower, and a repulsive centre's field adds to it. Marcus's is (released − λ)²/4λ, for the mean relaxation energy λ, where the two are within twofold. A capture is inverted if it releases more than the final charge's relaxation energy. Light's energies are vertical ones, between the level and that band's edge. They're given where they lie in the gap and both charges keep the carrier on the defect, and don't show that it glows. A width is at half height, for a Gaussian. It takes one vibration along the line for all those in the cell, and so is narrower than they would give wherever soft and stiff ones both take part. A cross-section is for direct capture by many phonons alone, into one final structure, and is the coefficient over √(3kT/m), with the density-of-states mass. It leaves out capture through excited or hydrogen-like states, other vibrations, Auger capture and light, so a real one can be far larger. The carrier is taken to be in its band, though many oxides trap holes by themselves. A host's atom between the sites, with an empty site beside it, has sometimes just swung aside by about 1 Å, with its bonds whole. A small v is a vacancy.", "notes_with_values_in_HSE06_unless_they_name_another_method": ["Some of these results are doubtful; see the notes after them."], "band_gap_eV": {"HSE06": 7.82, "DD-r²SCAN": 10.58, "HISS": 8.97, "r²SCAN": 6.61}, "level_above_valence_band_eV": {"HSE06": 5.11, "DD-r²SCAN": 7.08, "HISS": 5.89, "r²SCAN": 4.32}, "distance_between_the_minima_u½Å": {"HSE06": 2.08, "DD-r²SCAN": 2.22, "HISS": 2.1, "r²SCAN": 1.41}, "longest_move_of_an_atom_Å": {"HSE06": 0.2, "DD-r²SCAN": 0.21, "HISS": 0.2, "r²SCAN": 0.11}, "part_of_each_relaxation_energy_from_ions_beyond_the_cell_eV": 0.33, "states": [{"charge": -3, "net_spin_μB": 1, "structure_in_HSE06": "One Si lies between the sites, with 4 O at 1.60 to 1.64 Å. One O lies between the sites, with 2 Si at 1.60 to 1.62 Å. One O lies between the sites, with 2 Si at 1.58 to 1.85 Å. One O lies between the sites, with 2 Si at 1.60 to 1.84 Å. A 2-fold site of O is empty, 4.20 Å from the Si, 3.88 Å from the O and 2.95 Å from the O. A 4-fold site of Si is empty, 1.66 Å from the Si, 2.42 Å from the O and 5.14 Å from the O. A 4-fold site of Si is empty, 2.81 Å from the Si, 2.48 Å from the O and 2.60 Å from the O. A 2-fold site of O is empty, 1.73 Å from the Si, 1.12 Å from the O and 3.73 Å from the O. A 2-fold site of O is empty, 2.72 Å from the Si, 1.56 Å from the O and 1.41 Å from the O. Of the host's other atoms, these have drawn together: Si–Si from 3.06 to 2.48 Å.", "relaxation_is_a_rough_one_from_an_extended_curve_in": "HISS", "relaxation_energy_eV": {"HSE06": 0.98, "DD-r²SCAN": 1.37, "HISS": 1.36, "r²SCAN": 0.74}, "phonon_energy_meV": {"HSE06": 42, "DD-r²SCAN": 40, "HISS": 42, "r²SCAN": 41}, "Huang_Rhys_factor": {"HSE06": 18.0, "DD-r²SCAN": 29.0, "HISS": 27.0, "r²SCAN": 13.0}}, {"charge": -4, "net_spin_μB": 0, "structure_in_HSE06": "One Si lies between the sites, with 4 O at 1.60 to 1.62 Å. One O lies between the sites, with 2 Si at 1.60 to 1.62 Å. One O lies between the sites, with 2 Si at 1.58 to 1.84 Å. One O lies between the sites, with 2 Si at 1.61 to 1.83 Å. A 2-fold site of O is empty, 4.19 Å from the Si, 3.89 Å from the O and 2.97 Å from the O. A 4-fold site of Si is empty, 1.67 Å from the Si, 2.41 Å from the O and 5.16 Å from the O. A 4-fold site of Si is empty, 2.80 Å from the Si, 2.49 Å from the O and 2.63 Å from the O. A 2-fold site of O is empty, 1.73 Å from the Si, 1.11 Å from the O and 3.75 Å from the O. A 2-fold site of O is empty, 2.70 Å from the Si, 1.56 Å from the O and 1.44 Å from the O. Of the host's other atoms, these have drawn together: Si–Si from 3.06 to 2.49 Å.", "relaxation_energy_eV": {"HSE06": 1.36, "DD-r²SCAN": 1.42, "HISS": 1.4, "r²SCAN": 0.77}, "phonon_energy_meV": {"HSE06": 47, "DD-r²SCAN": 45, "HISS": 47, "r²SCAN": 44}, "Huang_Rhys_factor": {"HSE06": 25.0, "DD-r²SCAN": 27.0, "HISS": 25.0, "r²SCAN": 13.0}}], "electron_capture": {"reaction": "v_Si(-3) + e⁻ → v_Si(-4)", "centre": "repulsive", "energy_released_eV": {"HSE06": 2.71, "DD-r²SCAN": 3.5, "HISS": 3.08, "r²SCAN": 2.29}, "Marcus's_barrier_eV": {"HSE06": 0.51, "DD-r²SCAN": 0.8, "HISS": 0.52, "r²SCAN": 0.78}, "emitted_light_eV": {"HSE06": 1.35, "DD-r²SCAN": 2.09, "HISS": 1.68, "r²SCAN": 1.52}, "its_width_at_0_K_eV": {"HSE06": 0.69, "DD-r²SCAN": 0.69, "HISS": 0.7, "r²SCAN": 0.58}, "absorbed_light_that_frees_the_carrier_eV": {"HSE06": 3.69, "DD-r²SCAN": 4.87, "r²SCAN": 3.03}, "doubts_on_the_cross_section": "The coupling along the line is very weak, as it is where symmetry forbids it, so other vibrations, or a band just past the edge, may carry the capture. A point charge overstates the repulsion of so heavy or weakly screened a carrier.", "direct_multiphonon_cross_section_at_300_K_cm²": {"HSE06": "under 1e-24", "DD-r²SCAN": "under 1e-24", "HISS": "under 1e-24", "r²SCAN": "under 1e-24"}, "in_HSE06": {"coupling_eV_per_u½Å": 0.0032, "coupling_taken_at": "v_Si(-3)", "Sommerfeld_factor_at_300_K": 1.3e-11}}, "hole_capture": {"reaction": "v_Si(-4) + h⁺ → v_Si(-3)", "centre": "attractive", "energy_released_eV": {"HSE06": 5.11, "DD-r²SCAN": 7.08, "HISS": 5.89, "r²SCAN": 4.32}, "barrier_rests_on_an_extended_curve_in": "HSE06, DD-r²SCAN, HISS and r²SCAN", "barrier_on_the_curves_eV": {"HSE06": "over 2.5", "DD-r²SCAN": "over 2.5", "HISS": "over 2.5", "r²SCAN": "over 2.5"}, "Marcus's_barrier_eV": {"HSE06": "over 2.5", "DD-r²SCAN": "over 2.5", "HISS": "over 2.5", "r²SCAN": "over 2.5"}, "emitted_light_eV": {"HSE06": 4.13, "DD-r²SCAN": 5.71, "r²SCAN": 3.58}, "its_width_at_0_K_eV": {"HSE06": 0.54, "DD-r²SCAN": 0.68, "r²SCAN": 0.56}, "absorbed_light_that_frees_the_carrier_eV": {"HSE06": 6.47, "DD-r²SCAN": 8.49, "HISS": 7.29, "r²SCAN": 5.09}, "doubts_on_the_cross_section": "In HSE06 the capture releases over three times its relaxation energy, where one vibration gives far too little, and other routes usually take over. An attractive centre often captures much faster through its hydrogen-like states.", "direct_multiphonon_cross_section_at_300_K_cm²": {"HSE06": "under 1e-24", "DD-r²SCAN": "under 1e-24", "HISS": "under 1e-24", "r²SCAN": "under 1e-24"}, "in_HSE06": {"coupling_eV_per_u½Å": 0.02, "coupling_taken_at": "v_Si(-3)", "Sommerfeld_factor_at_300_K": 250.0}}, "agreement_between_methods": {"the_level_lies": {"in the gap's upper half": "HSE06, DD-r²SCAN, HISS and r²SCAN"}, "the_lower_barrier_on_the_curves_is": {"the electron's": "HSE06, DD-r²SCAN, HISS and r²SCAN"}, "the_electron's_capture_is": {"inverted": "HSE06, DD-r²SCAN, HISS and r²SCAN"}, "the_hole's_capture_is": {"inverted": "HSE06, DD-r²SCAN, HISS and r²SCAN"}, "range_of_λ_among_the_hybrids_as_percent_of_its_mean": 17}, "atoms_in_HSE06": {"orbital_that_takes_the_carrier": "By Löwdin's projections at x = 0.5 and one k-point, which can make like atoms differ, it has 76% on O7 (mostly p) and 9% on O8 (mostly p), and 0% on the half of the atoms that is furthest from the defect.", "bonds_and_near_distances_that_change_most_Å_from_-3_to_-4": ["O7–O2 3.407 → 3.573", "Si6–O7 1.647 → 1.528", "O9–Si6 1.607 → 1.671", "Si6–O10 1.600 → 1.663", "O11–Si6 1.610 → 1.664", "O4–O8 3.110 → 3.162", "O6–O3 3.597 → 3.556", "O11–Si8 1.614 → 1.580", "Si7–O9 1.612 → 1.584"], "columns": "atom | place at x = 0, in Å from the defect's middle | move to x = 1, in Å | moments at x = 0 and 1, in μB | Bader charges likewise", "nearest_atoms": ["Si1 | -0.51 -1.25 1.34 | 0.00 0.01 -0.01 | 0.00 0.00 | 3.35 3.35", "O1 | 0.83 -0.80 0.58 | 0.01 0.01 0.02 | 0.00 0.00 | -1.67 -1.67", "O2 | 1.61 1.24 -1.13 | 0.02 0.03 0.01 | 0.00 0.00 | -1.65 -1.66", "O3 | -2.12 2.49 -1.31 | -0.01 -0.01 0.04 | 0.00 0.00 | -1.64 -1.64", "Si2 | 1.84 0.42 0.21 | -0.01 0.01 0.00 | 0.00 0.00 | 3.33 3.33", "O4 | -0.61 -2.86 1.37 | -0.01 0.01 0.00 | 0.00 0.00 | -1.68 -1.68", "Si3 | -2.48 2.31 -2.86 | 0.03 -0.03 0.03 | 0.00 0.00 | 3.31 3.31", "O5 | -0.76 -0.73 2.83 | 0.03 -0.02 0.02 | 0.00 0.00 | -1.68 -1.68", "O6 | -1.71 -0.64 0.41 | -0.01 0.04 0.05 | 0.01 0.00 | -1.67 -1.67", "O7 | -0.67 -1.00 -2.31 | -0.17 0.00 -0.04 | 0.87 0.00 | -0.86 -1.61", "O8 | 1.28 -2.49 3.82 | 0.04 -0.01 0.03 | 0.00 0.00 | -1.62 -1.62", "Si4 | -3.06 4.07 -1.20 | 0.01 0.00 0.01 | 0.00 0.00 | 3.32 3.32", "Si5 | 2.53 1.94 -2.57 | 0.00 -0.02 -0.01 | 0.00 0.00 | 3.35 3.35", "Si6 | 0.22 -2.22 -2.96 | -0.14 0.14 0.05 | 0.05 0.00 | 3.32 3.29", "O9 | 1.22 -2.88 -1.89 | -0.04 0.06 0.00 | 0.01 0.00 | -1.68 -1.68", "Si7 | 1.76 -4.23 -1.19 | -0.04 0.08 -0.04 | 0.00 0.00 | 3.35 3.34", "O10 | 1.05 -1.53 -4.15 | 0.02 -0.09 -0.02 | 0.05 0.00 | -1.66 -1.69", "O11 | -0.76 -3.35 -3.55 | 0.02 -0.04 0.01 | 0.00 0.00 | -1.68 -1.69", "Si8 | -0.88 -4.45 -4.73 | 0.02 0.01 0.01 | 0.00 0.00 | 3.35 3.34"]}, "curves_in_HSE06": {"columns": "x | Q in u½Å | the cell's energy in eV above its own minimum, of v_Si(-3) | of v_Si(-4). Brackets mark a point that the curve leaves out, as one charge's electrons are changing their state there or before it, and a dash one that wasn't obtained.", "points": ["-1.81 | -3.77 | 2.591 | 6.797", "-1.31 | -2.71 | 1.388 | 4.798", "-0.84 | -1.73 | 0.587 | 3.184", "-0.39 | -0.81 | 0.132 | 1.907", "0.00 | 0.00 | 0.000 | 1.027", "0.25 | 0.52 | 0.057 | 0.591", "0.50 | 1.04 | 0.215 | 0.269", "0.75 | 1.56 | 0.410 | 0.069", "1.00 | 2.08 | 0.646 | 0.000", "1.36 | 2.82 | 1.075 | 0.147", "1.72 | 3.57 | (1.631) | 0.607", "2.09 | 4.34 | – | 1.403", "2.47 | 5.14 | – | 2.599"]}, "host_crystal": {"primitive_cell_Å": ["4.9192 0.0000 0.0000", "-2.4596 4.2602 0.0000", "0.0000 0.0000 5.4160"], "supercell_matrix": [[-2, 1, 0], [-2, -3, 0], [2, 1, 2]], "nearest_image_Å": 13, "means_over_directions_in_r²SCAN": {"optical_permittivity": 2.4, "static_permittivity": 4.5, "mean_longitudinal_optical_phonon_meV": 124}, "masses_of_one_band_and_valley_in_HSE06": {"electron": {"density_of_states": 0.49, "harmonic_mean": 0.49}, "hole": {"density_of_states": 4.2, "harmonic_mean": 3.0}}}, "notes_on_the_results": {"notes_with_values_in_HSE06_unless_they_name_another_method": ["This v_Si(-3) lies 0.31 eV above the lowest that was found at that charge, and so is metastable. The level between the two charges' lowest states is at 5.42 eV from the valence band's edge.", "In HSE06, DD-r²SCAN, HISS and r²SCAN the charge correction of v_Si(-3) is large or fits poorly, so the level is less sure.", "In HSE06, DD-r²SCAN, HISS and r²SCAN the charge correction of v_Si(-4) is large or fits poorly, so the level is less sure.", "In r²SCAN v_Si(-3) has a partly filled level, so its values are less sure.", "A level that involves a strongly relaxed state can depend on the cell. "]}, "run_times": ["HSE06 relaxation and search for lower electronic states in our DFT code, 4 runs (143 atoms): 18 to 43 s each on one H200.", "HSE06 in our DFT code: both charges' relaxations, the points of both curves, and the searches for lower electronic states (143 atoms): 172 s on one H200.", "HSE06 relaxation of the perfect supercell, and band edges in the primitive cell, in our DFT code (144 atoms): 15 s on one H200.", "HSE06 electron–phonon couplings with the band edges in our DFT code (143 atoms): 91 s on one H200.", "DD-r²SCAN in our DFT code: both charges' relaxations, the points of both curves, and the searches for lower electronic states (143 atoms): 315 s on one H200.", "DD-r²SCAN relaxation of the perfect supercell, and band edges in the primitive cell, in our DFT code (144 atoms): 14 s on one H200.", "HISS in our DFT code: both charges' relaxations, the points of both curves, and the searches for lower electronic states (143 atoms): 208 s on one H200.", "HISS relaxation of the perfect supercell, and band edges in the primitive cell, in our DFT code (144 atoms): 24 s on one H200.", "r²SCAN in our DFT code: both charges' relaxations, the points of both curves, and the searches for lower electronic states (143 atoms): 460 s on 32 vCPUs (AMD EPYC).", "r²SCAN relaxation of the perfect supercell, and band edges in the primitive cell, in our DFT code (144 atoms): 10 s on 32 vCPUs (AMD EPYC)."]}